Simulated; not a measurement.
{"formula": "YCoGe", "space_group": "Pnma", "property": "surface energy and work function", "of": {"face": "(1 0 0)", "termination": "Ge, with Co at 0.34 Å beneath it as cut"}, "method": {"name": "r²SCAN on a slab", "program": "dft", "known_error": "In our r²SCAN tests on four faces of Fe and Ni, work functions were 0.25 to 1.0 eV too low, and Fe's mean surface energy matched measurement; other magnets' are untested."}, "notes": ["The slab was started in the crystal's magnetic order, and no other was tried at the face.", "The surface stress is rough: in our test on one face of a metal, it went from 0.8 to 1.9 N/m with the mesh and the thickness.", "The moments are sizes, for each element's outermost atoms, however deep those lie. Each is within a sphere whose radius is about 0.4 of its atom's shortest bond, so a change in that bond at the face changes the value by that alone.", "The cut breaks 19.5 Y–Co (3.00 to 3.44 Å), 19.5 Y–Ge (2.99 to 3.07 Å), 6.5 Co–Ge (2.63 Å) and 6.5 Y–Y (3.56 Å) bonds per nm², for the two new faces together.", "The slab is bare and stoichiometric. A learned potential (PET-OMat) chose its cut and starting positions, from which r²SCAN relaxed it. A reconstruction may have been missed, and no other thickness was tried.", "The remaining notes are on the crystal's structure and ground state.", "A real form can lie above another if it is made at high pressure or temperature. DFT can also misrank two forms, as r²SCAN puts rutile above anatase, and hcp Co above bcc.", "r²SCAN puts the magnetic metals Cr, Fe and Co too low in energy beside many of their compounds, so one that has been made can seem unstable, most of all where that element is among its competing phases.", "A non-collinear magnetic order, of which none was calculated, may be lower.", "r²SCAN can give a metal moments that are too large, or that the real one lacks, and can choose the wrong order."], "caution": "The crystal's structure or ground state is in some doubt; see the notes after the results.", "values": {"surface_energy_J_per_m2": 1.66, "work_function_eV": 4.53, "tensile_surface_stress_averaged_over_directions_N_per_m": 0.9, "outer_atoms_move_out_from_slab_middle_A": {"Ge": -0.01}, "moment_within_spheres_of_topmost_atoms_μB": {"Co": 0.92}, "their_moment_within_spheres_in_the_crystal_μB": {"Co": 1.35}}, "structure": {"cell": {"a": 6.978, "b": 4.244, "c": 7.235}, "sites": [["Y", "4c", 0.0136, 0.25, 0.2017], ["Co", "4c", 0.3448, 0.25, 0.9374], ["Ge", "4c", 0.2041, 0.25, 0.6003]], "relaxed_in": "r²SCAN", "starting_structure": "a calculated one from the Materials Project", "slab": {"atoms": 48, "thickness_A": 14.0, "surface_cell": {"a": 7.24, "b": 8.49, "gamma": 90.0}}}, "ground_state": {"method": "r²SCAN", "program": "dft", "energy_above_hull_meV_per_atom": 26, "magnetic_order": "antiferromagnetic"}, "notes_on_the_results": {"notes": ["Another cut of this face gives 1.66 J/m².", "The remaining notes are on the crystal's structure and ground state.", "Another structure of this formula, one built by analogy with a form of CeCoGe, in space group P4/nmm, lies 19 meV per atom below the crystal.", "In its magnetic order, a distortion strains the crystal by up to 0.4% and shifts atoms by up to 0.02 Å, which is averaged out in the structure that is given."]}, "run_times": {"this_property": ["The learned potential PET-OMat, first guess at the structure, which DFT may not use (24 atoms): 9 s on 4 vCPUs (Intel Xeon).", "The learned potential PET-OMat, screening and relaxations of candidate slabs, 4 runs: from 11 s (at most 100 atoms) to 3.2 min (at most 96 atoms, 11 faces) on 16 vCPUs, summing to 6.0 min.", "r²SCAN relaxation in a fixed cell (72 atoms, 20 k-points, spin-polarised, cell with vacuum, 6 steps): 9 s on one H100 GPU.", "r²SCAN single point, 2 runs (spin-polarised): 4.5 min (72 atoms, 42 k-points, cell with vacuum) and 6.6 min (24 atoms, 546 k-points) on 16 vCPUs.", "r²SCAN relaxation in a fixed cell, 4 runs (48 atoms, spin-polarised, cell with vacuum): from 4.2 min (30 k-points, 6 steps) to 4.7 min (25 k-points, 6 steps) on 16 vCPUs (Intel Xeon), summing to 18 min.", "r²SCAN single point, 6 runs (spin-polarised): from 2.3 min (24 atoms, 504 k-points) to 15 min (48 atoms, 56 k-points, cell with vacuum) on 16 vCPUs, summing to 39 min.", "Together these used 20 vCPU-hours and 9 s of an H100.", "These runs were for 5 cuts of its faces together."]}}